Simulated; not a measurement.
{"step": "WO2Cl2* → WO2Cl* + Cl*", "covered_by": "O*, 16 in the cell, or 12.9 a nm²", "face": "tetragonal WSi₂(112)", "about": "Part of a network of reactions for the thermal atomic layer deposition of WSi2 on itself. The slab was cut from the crystal at rev-vdW-DF2's lattice (a = 3.226, c = 7.858 Å), and is 8.4 Å thick, with its lowest 57% of atoms held and Si outermost. In rev-vdW-DF2 it had the lowest surface energy of 19 endings of 9 low-index faces that aren't polar, each in its smallest cell, at chemical potentials midway between those of the film's equilibria with its two neighbouring solids. In rev-vdW-DF2's tests of this slab with Cl, CO and an adatom, a finer k-mesh than the energies' moved an energy of adsorption by up to 0.005 eV (0.3%), a wider cell (where the site was the same) by 0.04 eV (2.4%), and more held layers by 0.09 eV (5.5%), where the percentages are of those energies' mean size. Its outer atoms shift off their symmetric places, in patterns that lie within 0.02 eV a cell of one another. The film is taken to be this form of the crystal, though it may grow in another, or be amorphous.", "method": "Plane-wave PAW DFT in our DFT code. rev-vdW-DF2 made the structures and vibrations, from starts that learned potentials proposed, and r²SCAN+rVV10, optB88-vdW and RPBE are single points on those structures. optB88-vdW is close kin to rev-vdW-DF2, so their agreement shows little. RPBE has no dispersion, so it binds large fragments too weakly, to the slab and to each other. A star marks what is adsorbed. Energies are electronic, with no zero-point energy unless they say so. PET-MAD ran with D3 dispersion. The slab is W24Si60, with its lowest 48 atoms held, in a cell of 1.24 nm² by 25 Å, with a dipole correction. Its k-mesh is 2×2 shifted for structures and 3×3 for energies, which are extrapolated from a Gaussian smearing of 0.2 eV. Each energy had a search for lower electronic states. rev-vdW-DF2's also tested for a magnet, and the other methods have spin only where it found one. In a bond or a structure the slab's atoms are marked (s) and the layer's (l), and z is from the slab's highest atom under the layer alone. Atoms count as bonded within 1.22 times the sum of their covalent radii plus 0.1 Å, and hollows of different stacking aren't told apart. Wavenumbers are with the slab held still, so by the reduced mass the stretch of a bond to one of its atoms is too low, by up to about half where that atom is much the lighter. The layer is held still too, so the stretch of a heavy atom's bond to one of its light atoms can be several times too low. The layer's copies are spectators, and whatever the equation names is added to them. Every structure has that same count, which stay whole on the slab but are arranged anew, and its energy is taken against the layer alone, as its own search arranged it, which needn't be the lowest way. What is added can squeeze the spectators into the rest of a small cell, which can cost more than on a wide face at this coverage. Only a metal atom that is added, bare or in a complex, may bond to spectators, and not if one of its ligands is their like. Any other bond to one counts as another species, and so as another step. Whether such a layer would form, or last at a process's temperature, isn't tested here. Each reactant and product is at its lowest found, in a cell of its own with the whole layer. But WO2Cl2* was sought by landing the free molecule, so a lower form may lie behind a barrier. A path may pass through such a form, and the values still count from the given one.", "the_layer_alone_in_rev-vdW-DF2": {"copies_by_their_bonds": {"O to 2 Si": 12, "O to 2 Si and 1 W": 3, "O to 1 Si and 1 W": 1}, "copies_under_a_slab_atom": 3, "it_rebuilds_the_face": "It moves atoms of the slab by up to about 1.7 Å."}, "search": "The learned potential PET-MAD began 18 scans and 40 guesses with the bonds half made, tried tops in 112 further arrangements of the spectators, and refined the lowest. Another search began from a low pose of WO2Cl2* that DFT had relaxed. DFT tried only the lowest few paths, and a lower one may exist. Moves between sites, of the spectators too, are taken to be faster than the step.", "known_errors": ["Against 15 barriers of small molecules on Ru, Rh, Ir and NiAl, derived from measurements (three are those of functionals that match molecular beams, one of them RPBE), the mean absolute error was 0.41 eV (46% of the mean size) in rev-vdW-DF2, 0.50 (55%) in r²SCAN+rVV10, 0.35 (39%) in optB88-vdW and 0.16 (18%) in RPBE. On average rev-vdW-DF2 put the 7 from the gas 0.56 eV (77%) too low, the 5 splittings on the surface 0.29 eV (31%) too low and the 3 recombinations 0.28 eV (22%) too high. In rev-vdW-DF2, 29 differences between them of over 0.2 eV (0.87 on average) were 58% off, and 86% had the right sign. So rev-vdW-DF2 missed our pass mark (0.2 eV and 25%, with differences under 50% off and 85% right in sign). RPBE met it. Trends between faces are barely tested. No measured case had a halogen, a precursor or a large ligand, or was on Mo or a silicide.", "In all 26 whole reactions that were checked against tabulated enthalpies (of metal halides, carbonyls and RuO₄), all four methods put the way from the gaseous precursor to the film too far uphill, by a mean 1.6 to 1.9 eV a molecule (47% to 57% of the mean size). Their spread doesn't show this error, and how it's shared among the steps is unknown.", "That check is of clean faces. Among spectators only two values were checked, water's binding among O on Ru and CO's barrier to burning among O on Rh (with 0.44 of a layer, against the measured 0.5), and the mean absolute error was 0.18 eV (20% of the mean size) in rev-vdW-DF2, 0.33 (37%) in r²SCAN+rVV10, 0.18 (21%) in optB88-vdW and 0.27 (30%) in RPBE. These are too few for a pass.", "A lower arrangement may exist. A fragment that is no step's reactant has seldom had such a start.", "Of 161 random states and tops on covered faces, a search twice as long from another seed found one lower by over 0.1 eV for 29 (18%), by 1.12 eV at most, and only a higher one for 25. It found one for 1 of the 2 that had none.", "In 14 random cases with no spin in the narrower cells, VASP's r²SCAN+rVV10 gave the saddles' heights over their two ends within 0.008 eV of this program's on average (1.0% of their mean size), and 0.04 eV at worst."], "outcome": "The top is a saddle that was converged on DFT's forces, with a negative curvature along its mode. DFT relaxations from its two sides gave the structures before and after it. Those could stop at 0.05 eV/Å, so either may be a shelf and no true minimum.", "top_above_the_reactants_eV": {"covered": {"rev-vdW-DF2": 1.09, "r²SCAN+rVV10": 1.09, "optB88-vdW": 0.97, "RPBE": 1.55, "range": "0.58 eV, 49% of their mean size (0.12 eV without RPBE)"}, "clean": {"r²SCAN+rVV10": 0.78, "optB88-vdW": 0.74, "RPBE": 0.47}}, "top_above_the_free_molecule_eV": {"covered": {"rev-vdW-DF2": 0.03, "r²SCAN+rVV10": -0.21, "optB88-vdW": -0.28, "RPBE": 1.44, "range": "1.72 eV, 351% of their mean size (0.31 eV without RPBE)", "signs": "differ, but only by RPBE's"}, "clean": {"r²SCAN+rVV10": -2.54, "optB88-vdW": -2.23, "RPBE": -0.98}}, "top_above_the_products_eV": {"covered": {"rev-vdW-DF2": 2.19, "r²SCAN+rVV10": 2.82, "optB88-vdW": 1.89, "RPBE": 1.69, "range": "1.13 eV, 53% of their mean size (0.93 eV without RPBE)"}, "clean": {"r²SCAN+rVV10": 1.81, "optB88-vdW": 1.52, "RPBE": 1.55}}, "reaction_energy_eV": {"covered": {"rev-vdW-DF2": -1.1, "r²SCAN+rVV10": -1.73, "optB88-vdW": -0.92, "RPBE": -0.14, "range": "1.59 eV, 163% of their mean size (0.81 eV without RPBE)", "signs": "agree"}, "clean": {"rev-vdW-DF2": -0.85, "r²SCAN+rVV10": -1.03, "optB88-vdW": -0.77, "RPBE": -1.07}}, "rise_of_the_top_from_the_clean_face_eV": {"r²SCAN+rVV10": 2.33, "optB88-vdW": 1.95, "RPBE": 2.42, "signs": "agree"}, "rates": {"about": "By transition-state theory, at kT/h over the highest in free energy of the top and the two sides, with no tunnelling, diffusion or count of equivalent paths. Where two fragments meet, a constant is per site, and is to be multiplied by both coverages. The adsorbate's atoms vibrate harmonically on a rigid slab, with imaginary modes and those under 50 cm⁻¹ raised to that, which understates the entropy of what is loosely bound. They leave out the layer's own vibrations and the entropy of its arrangements.", "°C": [200, 300, 400], "forward": {"rev-vdW-DF2_zero_point_change_to_the_top_eV": 0.0, "rev-vdW-DF2_prefactor_over_the_top_at_300_°C_per_s": "8.2e+11", "log10_rate_constant_per_s": {"rev-vdW-DF2": [0.3, 2.4, 3.8], "r²SCAN+rVV10": [0.4, 2.4, 3.8], "optB88-vdW": [1.6, 3.4, 4.7], "RPBE": [-4.5, -1.6, 0.4], "range": [6.1, 5.0, 4.3], "range_without_RPBE": [1.3, 1.0, 0.9]}}, "backward": {"rev-vdW-DF2_zero_point_change_to_the_top_eV": -0.02, "rev-vdW-DF2_prefactor_over_the_top_at_300_°C_per_s": "2.2e+13", "log10_rate_constant_per_s": {"rev-vdW-DF2": [-9.9, -5.8, -2.9], "r²SCAN+rVV10": [-16.5, -11.3, -7.6], "optB88-vdW": [-6.6, -3.1, -0.6], "RPBE": [-4.4, -1.3, 0.9], "range": [12.1, 10.0, 8.5], "range_without_RPBE": [9.9, 8.2, 7.0]}}, "from_the_gas": {"about": "Of an ideal gas that is trapped at every collision, and then either leaves or takes this step, on 15 sites a nm². It assumes a free way to where the path begins, which may be a ready hole in the layer, so the real chance may be orders of magnitude lower.", "collisions_per_site_and_s_at_10_Pa": [4800.0, 4300.0, 4000.0], "log10_chance_per_collision_if_the_way_in_is_free": {"rev-vdW-DF2": [-6.2, -6.0, -5.8], "r²SCAN+rVV10": [-3.7, -3.8, -3.9], "optB88-vdW": [-2.9, -3.2, -3.4], "RPBE": [-21.2, -18.4, -16.3], "range": [18.3, 15.2, 12.9], "range_without_RPBE": [3.3, 2.8, 2.4]}}}, "in_rev-vdW-DF2": {"apart": {"WO2Cl2*": "O to 1 Si", "WO2Cl*": "W to 5 Si and 2 W; O to 1 Si; O to 1 Si and 1 W", "Cl*": "Cl to 1 Si"}, "along_the_path": {"before": {"eV_against_the_top_on_the_structures_mesh": -1.09, "parting_W1–Cl3_Å": 2.23, "bonded": "O to 1 Si"}, "top": {"eV_against_the_top_on_the_structures_mesh": 0.0, "parting_W1–Cl3_Å": 2.82, "bonded": "Cl to 1 Si; O to 1 Si"}, "after": {"eV_against_the_top_on_the_structures_mesh": -1.03, "parting_W1–Cl3_Å": 4.11, "bonded": "W to 1 Si; Cl to 1 Si; O to 1 Si"}}, "at_the_top": {"bonds_to_the_slab_Å": {"Cl3–Si(s)": [2.24], "O5–Si(s)": [1.71]}, "own_bonds_Å": {"W1–Cl2": 2.25, "W1–Cl3": 2.82, "W1–O4": 1.69, "W1–O5": 1.84}, "bader_charge_e": -1.01, "bader_charges_e": {"W1": 2.11, "Cl2": -0.45, "Cl3": -0.66, "O4": -0.75, "O5": -1.26}, "work_function_eV": {"the_layer_alone": 5.9, "with_it": 6.01}, "moment_of_the_cell_μB": 0.65, "wavenumbers_cm-1": "47i 34 38 94 100 121 130 159 248 257 267 387 445 826 1023", "to_the_nearest_spectators_Å": ["O5–O(l) 2.56", "Cl3–O(l) 2.79", "O5–O(l) 2.93"], "structure_Å": "W1 0.00 0.00 2.67; Cl2 -1.37 1.63 3.40; Cl3 1.80 2.06 2.01; O4 -0.29 -1.23 3.79; O5 0.97 -0.86 1.37; Si(s) 0.98 2.46 -0.04; Si(s) 1.81 -0.62 -0.10; O(l) 3.33 -0.27 0.57; O(l) -0.55 2.65 0.64; O(l) 0.06 -3.55 0.64"}}, "notes": ["WO2Cl2* is bound differently on the clean face (W to 3 Si and 1 W; O to 1 Si (×2)), so the two faces' values are of unlike states.", "The two faces' tops are bound in unlike ways, so their difference includes a change of path."], "doubts": ["The barrier to getting through the layer from the gas has no estimate here, and may be what limits this step.", "Some of these results are doubtful; see the notes after them."], "notes_on_the_results": {"doubts": ["WO2Cl2*, with the layer, moves an atom of the slab by about 1.69 Å, so it doesn't simply lie on the face as that was cut.", "In rev-vdW-DF2 2 of 5 starts of WO2Cl2* didn't stay as they were. The lowest of those bonded to a spectator, or changed or pushed off one, 0.21 eV below the given state, which may be short-lived.", "On PET-MAD 18 of 112 starts of WO2Cl2* broke up, so it may split where it reaches the slab, as most of those starts put it in a ready hole in the layer. Its state is only the lowest that stayed whole.", "On PET-MAD 13 of 112 starts of WO2Cl2* on the clean face broke up, so it may split as it lands. Its state is only the lowest that stayed whole.", "WO2Cl*, with the layer, moves an atom of the slab by about 1.96 Å, so it doesn't simply lie on the face as that was cut.", "Cl*, with the layer, moves an atom of the slab by about 1.63 Å, so it doesn't simply lie on the face as that was cut.", "The top, with the layer, moves an atom of the slab by about 1.7 Å, so it doesn't simply lie on the face as that was cut."]}, "run_times": ["a search for a fragment's layers with the learned potential PET-MAD (113 atoms): 4,256 s on 16 vCPUs (AMD EPYC).", "anneals by molecular dynamics, and relaxations with a learned potential, and not DFT (100 atoms): 118 s on one shared H100.", "relaxations with a learned potential, and not DFT (100 atoms): 2 s on one shared H100.", "rev-vdW-DF2 relaxation of a slab in our DFT code, 3 runs (100 atoms): 112 to 187 s each on 16 vCPUs (AMD EPYC, Intel Xeon).", "rev-vdW-DF2 single point on a slab in our DFT code, with a search for lower electronic states, 2 runs (100 atoms): 46 to 299 s each on 16 vCPUs (AMD EPYC, Intel Xeon).", "a search for a fragment's poses with the learned potential PET-MAD (89 atoms): 1,208 s on 16 vCPUs (AMD EPYC).", "a search for a step's saddles with the learned potential PET-MAD, 3 runs (89 to 105 atoms): 828 to 3,048 s each on 16 vCPUs (AMD EPYC, Intel Xeon).", "a search for a fragment's poses among spectators with the learned potential PET-MAD (105 atoms): 1,379 s on 16 vCPUs (AMD EPYC).", "rev-vdW-DF2 search for a saddle and its ends in our DFT code, with the learned potential PET-MAD choosing the steps, 2 runs (105 atoms): 384 to 11,091 s each on 16 vCPUs (AMD EPYC, Intel Xeon).", "r²SCAN+rVV10 single point on a slab in our DFT code, with a search for lower electronic states (100 atoms): 146 s on 16 vCPUs (AMD EPYC).", "optB88-vdW single point on a slab in our DFT code, with a search for lower electronic states (100 atoms): 60 s on 16 vCPUs (AMD EPYC).", "RPBE single point on a slab in our DFT code, with a search for lower electronic states (100 atoms): 41 s on 16 vCPUs (AMD EPYC).", "rev-vdW-DF2 single point on a slab in our DFT code, with a search for lower electronic states (105 atoms): 318 s on 32 vCPUs (Intel Xeon).", "r²SCAN+rVV10 single point on a slab in our DFT code, with a search for lower electronic states (105 atoms): 377 s on 32 vCPUs (AMD EPYC).", "optB88-vdW single point on a slab in our DFT code, with a search for lower electronic states (105 atoms): 113 s on 32 vCPUs (AMD EPYC).", "RPBE single point on a slab in our DFT code, with a search for lower electronic states (105 atoms): 136 s on 32 vCPUs (Intel Xeon).", "rev-vdW-DF2 force constants of an adsorbate by finite differences in our DFT code (105 atoms): 747 s on 16 vCPUs (AMD EPYC)."]}